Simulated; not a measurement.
{"formula": "C22H18O8Zn", "space_group": "C2", "property": "refractive index and optical absorption", "method": {"name": "r²SCAN+rVV10 by independent particles, moved to HSE06's gap, without excitons, local fields, phonons or spin–orbit coupling", "program": "dft", "known_error": "In our tests on three crystals of molecules or rare-gas atoms the refractive index was 6 to 9% too high, partly because their relaxed cells are denser than the measured ones."}, "notes": ["Local fields, which are strong in a molecule or a molecular ion, would lower the index most along its bonds, and can halve the birefringence, though they hardly changed a carbonate's.", "The onsets rest on HSE06's gap, which is too narrow in such crystals, and leave out excitons, which lower a real edge and so take back much of that error, or reverse it. In our two tests, that gap lay 0.3 and 0.4 eV above the measured edge of absorption.", "Coordinates of k are in the reciprocal axes of the conventional cell.", "The remaining notes are on the crystal's structure and ground state.", "In a crystal of molecules, the gap in r²SCAN+rVV10 was typically 35 to 45% narrower than by G₀W₀ in our tests."], "structure": {"cell": {"a": 15.258, "b": 5.462, "c": 11.689, "beta": 95.84}, "sites": [["Zn", "2a", 0, -0.0092, 0], ["H", "4c", 0.0115, 0.6781, 0.72], ["H", "4c", 0.0252, 0.0353, 0.5953], ["H", "4c", 0.0597, 0.6022, 0.119], ["H", "4c", 0.1197, 0.3411, 0.5094], ["H", "4c", 0.1408, 0.7733, 0.0881], ["H", "4c", 0.1503, 0.5269, 0.3046], ["H", "4c", 0.1646, 0.1707, 0.1777], ["H", "4c", 0.2037, 0.2221, 0.9413], ["H", "4c", 0.2189, 0.8354, 0.4403], ["C", "4c", 0.0621, 0.3248, 0.8688], ["C", "4c", 0.0822, 0.6784, 0.7423], ["C", "4c", 0.0963, 0.0328, 0.6149], ["C", "4c", 0.1191, 0.5055, 0.8189], ["C", "4c", 0.1339, 0.8532, 0.6923], ["C", "4c", 0.1486, 0.2023, 0.5679], ["C", "4c", 0.2122, 0.5044, 0.8472], ["C", "4c", 0.2272, 0.8507, 0.7222], ["C", "4c", 0.221, 0.5285, 0.3277], ["C", "4c", 0.2407, 0.1997, 0.5971], ["C", "4c", 0.2354, 0.174, 0.1999], ["O", "4c", 0.0202, 0.3387, 0.1458], ["O", "4c", 0.0778, 0.7702, 0.0985], ["O", "4c", 0.0993, 0.1509, 0.9306], ["O", "4c", 0.2506, 0.3376, 0.9224]], "relaxed_in": "r²SCAN+rVV10", "starting_structure": "a measured one from the Crystallography Open Database"}, "values": {"refractive_index_at_long_wavelengths": 1.83, "electronic_permittivity": 3.36, "refractive_index_at_589_nm": 1.92, "refractive_index_at_589_nm_by_polarisation": {"along c": 1.81, "perpendicular to the bc plane": 1.95, "along b": 2.01}, "birefringence_at_long_wavelengths": 0.16, "birefringence_at_589_nm": 0.198, "abbe_number": 10, "onset_of_direct_absorption_at_1_per_μm_eV": 3.12, "onset_above_band_gap_eV": 0.01, "onset_of_direct_absorption_at_10_per_μm_eV": 3.14, "direct_absorption_at_589_nm_per_μm": 0, "efficiency_of_an_ideal_solar_cell_0.5_μm_thick_by_direct_absorption_percent": 3.3}, "ground_state": {"method": "r²SCAN+rVV10", "program": "dft", "energy_above_hull_meV_per_atom": 152, "magnetic_order": "none"}, "notes_on_the_results": {"notes": ["Every transition is moved up by 0.66 eV, which makes the least direct gap 3.12 eV, as in HSE06. That is also its band gap, to within 0.02 eV.", "The transition across r²SCAN+rVV10's least direct gap, at a point near k = (0.63, 0.47, 0.38), is weak: its Kane energy 2|p|²/m is 0.36 eV, as a mean over polarisations. That is summed over the 2 transitions within about 0.03 eV of the lowest. The first transition at that point whose mean Kane energy is 1 eV or more lies 1.13 eV higher. But absorption is strong just above that gap, so the transition across the least direct gap doesn't describe the edge.", "The polarisations' onsets lie close together: their spread, from where one reaches 1 per μm to where all do, is 0.04 eV.", "Up to 10 eV, the mean ε₂, smoothed by 0.1 eV, has 5 peaks, of which the lowest in energy and the most prominent are 1.0 at 3.2 eV, 7.4 at 4.5 eV, 4.5 at 5.5 eV and 1.5 at 8.3 eV.", "Sunlight (AM1.5G) offers 1.3 mA/cm² above the band gap of 3.11 eV, of which a film 500 nm thick on a mirror, with no reflection at its front, absorbs 1.3. With only the radiative loss of a perfect absorber with that gap, a film's efficiency would be 3.3%.", "The remaining notes are on the crystal's structure and ground state.", "Its volume ends 10% smaller and its cell's c ends 8% shorter than in the measured structure from which it began. The calculation leaves out thermal and zero-point expansion."]}, "run_times": {"this_property": ["HSE06 single point with band energies (49 atoms, 24 k-points, bands at 5 k-points): 39 s on 32 vCPUs (AMD EPYC).", "r²SCAN+rVV10 single point with independent-particle optics (49 atoms, 50 k-points, 201 bands, k·p interpolation between the k-points): 43 s on 16 vCPUs (AMD EPYC).", "r²SCAN+rVV10 single point with independent-particle optics (49 atoms, 50 k-points, 1 k-point for the optics, 64 empty bands): 39 s on 16 vCPUs (AMD EPYC).", "Together these used 43 vCPU-minutes."]}}